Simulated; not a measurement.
{"formula": "Cs3(BF4)F2", "space_group": "Cmc2_1", "property": "refractive index and optical absorption", "method": {"name": "r²SCAN by independent particles, moved to HSE06's gap, without excitons, local fields, phonons or spin–orbit coupling", "program": "dft", "known_error": "In our tests on 54 crystals with direct gaps over 1.2 eV, it missed the refractive index measured below the gap by 3% on average, while Abbe numbers were about a quarter too high, and absorption near the edge was often only half the measured."}, "notes": ["The onsets rest on HSE06's gap, which is too narrow in such halides, and leave out excitons, which lower a real edge and so take back part of that error. In our tests on five, that gap lay from 1.5 eV under the measured edge of absorption to 0.3 above it.", "The remaining notes are on the crystal's structure and ground state.", "The gap of a halide in r²SCAN is typically 25 to 35% too narrow, by our tests."], "caution": "The crystal's structure or ground state is in some doubt; see the notes after the results.", "values": {"refractive_index_at_long_wavelengths": 1.41, "electronic_permittivity": 1.99, "refractive_index_at_589_nm": 1.42, "birefringence_at_long_wavelengths": 0.004, "birefringence_at_589_nm": 0.004, "abbe_number": 81, "onset_of_direct_absorption_at_1_per_μm_eV": 6.97, "onset_above_band_gap_eV": 0.22, "onset_of_direct_absorption_at_10_per_μm_eV": 8.45, "direct_absorption_at_589_nm_per_μm": 0, "efficiency_of_an_ideal_solar_cell_0.5_μm_thick_by_direct_absorption_percent": 0.0}, "structure": {"cell": {"a": 11.231, "b": 12.819, "c": 6.869}, "sites": [["Cs", "4a", 0, 0.0983, 0], ["Cs", "8b", 0.1963, 0.3892, 0.0434], ["B", "4a", 0, 0.324, 0.5837], ["F", "4a", 0, 0.3263, 0.3801], ["F", "4a", 0, 0.4266, 0.6576], ["F", "8b", 0.1019, 0.2719, 0.652], ["F", "8b", 0.1666, 0.0157, 0.2702]], "relaxed_in": "r²SCAN", "starting_structure": "a calculated one from the Alexandria database"}, "ground_state": {"method": "r²SCAN", "program": "dft", "energy_above_hull_meV_per_atom": 55, "magnetic_order": "none"}, "notes_on_the_results": {"notes": ["Every transition is moved up by 1.13 eV, which makes the least direct gap 6.76 eV, as in HSE06. That is also its band gap, to within 0.02 eV.", "The transition across r²SCAN's least direct gap, at Γ, is weak: its Kane energy 2|p|²/m is 0.22 eV, as a mean over polarisations (0.00 along a, 0.00 along b and 0.65 along c). No transition at that point up to 3.0 eV higher has a mean Kane energy of 1 eV.", "Some polarisation reaches 1 per μm at 6.93 eV, and at 7.17 eV all of them do, a spread of 0.25 eV. By axis, it is first reached at 6.93 eV along a, 7.17 eV along b and 6.94 eV along c.", "Up to 14 eV, the mean ε₂, smoothed by 0.1 eV, has peaks of 0.60 at 8.6 eV, 1.3 at 11.6 eV and 1.2 at 12.4 eV.", "The remaining notes are on the crystal's structure and ground state.", "The crystal's relaxation moved far from the starting structure.", "Started from a learned potential's guess instead, DFT relaxes the crystal into another form, with space group Cmc2_1 and 22.15 Å³ per atom, which is 18 meV per atom lower, and which the energy above the hull doesn't count."]}, "run_times": {"this_property": ["HSE06 single point with band energies (20 atoms, 3×3×3 k-mesh, bands at 5 k-points): 61 s on 16 vCPUs (Intel Xeon).", "r²SCAN single point with independent-particle optics (20 atoms, 36 k-points, 170 bands, k·p interpolation between the k-points): 2.3 min on 4 vCPUs (Intel Xeon).", "r²SCAN single point with independent-particle optics (20 atoms, 36 k-points, 1 k-point for the optics, 57 empty bands): 55 s on 4 vCPUs (Intel Xeon).", "Together these used 29 vCPU-minutes."]}}